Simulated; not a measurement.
{"film": "amorphous In–Ga–Zn oxide (In:Ga:Zn = 1:4:1)", "defect": "one added H", "series": "Added H atoms in amorphous In–Ga–Zn oxide (In:Ga:Zn = 1:4:1), from site to site", "method": "Plane-wave PAW DFT in our DFT code, at the one k-point (¼, ¼, ¼) and at the film's own fixed lattice. r²SCAN found the structures, with the middle of a smooth cutoff at 330 eV in the searches and then at 540 eV. HSE06, DD-PBE0 and HISS are single points at those structures, at 510 eV. DD-PBE0 has 1/ε∞ = 0.294 of exact exchange, by the film's calculated ε∞, and HISS is a double range-separated hybrid. An even number of electrons was relaxed without spin, and then tested for a lower magnetic state in r²SCAN, but in the hybrids only at saddles with a narrow gap. \"HSE06, relaxed\" is no single point, but has each structure converged again in HSE06. At each charge DFT relaxed starting structures about the site, and for a full shell that stayed there a learned potential proposed more. The lowest form at the site was taken, which needn't be the lowest in the cell. Where hops were searched, it then settled, step by step, into any lower minimum that it reaches with its electrons kept, either over less than 0.2 eV or, if that minimum is no hop away, by a way no higher than its lowest hop. Values are for the settled form unless they say otherwise. H was searched throughout one sphere, of radius 3.5 Å about an O, so its forms lie at different places. At +1 it's a hydroxyl. At −1 it was searched as H⁻ on metal, and separately as a hydroxyl beside two electrons that metals trap within 4.2 Å of the H, and a level takes the lower of those in each method unless it says otherwise. That second search mostly began by drawing two metals together as the O between them made way. It had no learned potential, hops or settling, so how fast its form arises is unknown, and charge 0 wasn't started from it. A hop moves an O or H by over 1.5 Å to another site, or changes what an H is bonded to. It keeps any trapped electrons at every minimum and saddle on its way, and in r²SCAN has a barrier back of at least 0.15 eV. Its barrier is r²SCAN's highest saddle over the start, with no zero-point energy or correction for images. Where it has several, those within 0.1 eV of that one were tested too, and some lower ones, as where its prefactor is large. Its rate adds the waiting time over any of them that lengthens the wait by a quarter or more in some method. An untested one may still be the slowest. A rate is along that one way, and counts no time in any minimum but the start. A hop's end may fall further. A single hop may be undone, so these aren't the activation energies of diffusion. Climbing-image nudged elastic bands (NEBs) ran towards the likeliest neighbouring minima. A saddle was sought at each hump, and any that converged was relaxed down both sides, until saddles, or NEBs with no hump, joined the two ends, or a few rounds had run. The lowest hops found are given, with each sort of end in turn. Rates are from harmonic transition-state theory with quantum modes and no thermal expansion, times Skodje and Truhlar's tunnelling factor for a parabolic barrier. A prefactor is one saddle's rate divided by exp(−barrier/kT), so it includes the zero-point energy, which the barrier leaves out. Every method's rate has r²SCAN's prefactor, in which any other mode within 15 cm⁻¹ of zero counts as 15. The modes are the whole cell's, at the lower cutoff. Structures and charges are r²SCAN's. In, Ga and Zn count as bonded to O within 2.65, 2.35 and 2.5 Å, and to H within 2.45, 2.2 and 2.25. A bond to O is broken or made if it passes that by 0.15 Å on both sides. Coordinates are in Å from the O, the vacant site, the H or the middle of two H.", "film's_making": "The film is modelled by 8 cubic, periodic and stoichiometric cells of 174 atoms, with no surface and no hydrogen of their own. A learned potential cooled each from a melt, at 10 K/ps from 1,900 to 700 K, at no pressure. r²SCAN relaxed the cells to zero pressure, though a cube keeps a shear stress of about 1 GPa, and aged them: it put a vacancy (neutral, and +2) or a proton at each O, or a hydride beside each metal atom, relaxed, undid that and relaxed again, and kept any form that was over 0.04 eV lower with no O–O or metal–metal bond. A wider search can still find lower ones. A sputtered or ALD film isn't made so, and its structure may differ.", "known_errors": "At 34 sites r²SCAN's search was repeated with twice the effort and another seed. Of their 50 lowest barriers, 37 stayed within 0.05 eV. The rest moved by a median of 24%, and three several-fold, mostly as the defect began in another form. At the full cutoff and with opposite finite differences, 12 hops' r²SCAN prefactors moved by 0.08 of a decade (root mean square; 20%), but the harmonic approximation itself wasn't tested. Converged again in cells eight times as large, in r²SCAN at the lower cutoff, 61 barriers moved by 0.10 eV (root mean square; 12% of their mean), and most where the defect rearranges the film widely. Nine more had saddles whose filled level lay over r²SCAN's conduction edge or within 0.3 eV of it, and at least four of those ionised. Even with their electrons kept at the defect, the nine fell by 25% on average (17% in HSE06 at those structures), and two by over 75%. At the same structures, 31 r²SCAN barriers differed in VASP by 0.05 eV (root mean square; 6%). Against the RPA at the same structures, 36 barriers of defects with H were on average 12% lower in r²SCAN, and 7 to 8% in HSE06 and DD-PBE0, while HISS's scattered by 12%. For 24 of bare vacancies, the root mean square difference was 5% in HSE06 and DD-PBE0, 10% in r²SCAN and 14% in HISS. ", "lab_check": "We found no measurement of single hops in a film, or of H⁻'s, so only H⁺'s long-range diffusion was tested. For H⁺ in crystalline In₂O₃, HSE06's diffusivity at 450 °C was 6 times the measured one, within our bar of 30 times, but its activation energy was 44% (0.21 eV) too high, which misses our bar of 25%. In amorphous InGaZnO₄, HSE06's diffusivity (a geometric mean of eight cells) was off from four measured ones by a factor of 12 (from the logarithms' root mean square), within the bar of 30, being about 12 times too low at 100 °C and 19 times too high at 400. Its activation energy was 54% (0.44 eV) over the slope through those four, which misses the bar of 25%, and the other methods' were 46 to 68% over. The search was widened after the first comparison, in which HSE06 had a factor of 14 and 61%. The four are from one study, by way of a later paper's figure, of films rich in H whose ratio we took to be 1:1:1, and don't lie on one line: deuterium's slope up to 200 °C is 0.89 eV, and H's from 300 °C is 1.29. In crystalline ZnO, where we set no bar as measured slopes disagree, HSE06's diffusivity at 300 °C was about 85 times two measured ones, which traps may lower. Models of films' anneals and transistors' drift that were built on like calculations have missed their tests against measurements.", "cell": {"atoms": "In12 Ga48 Zn12 O102", "side_Å": 12.82, "film's_density_g/cm³": 5.53}, "site": "cell 2, site 131, an O that was chosen at random, apart from its cell's others", "charges": [{"charge": "+1", "start": {"hydrogen_is": "a hydroxyl", "hydrogen": [{"nearest_O_Å": 1.02, "next_O_Å": 1.55, "between_those_O_Å": 2.56, "nearest_O's_metals": "Ga at 1.85 Å (4 O), In at 2.11 Å (5 O)", "Bader_charge_e": 0.63}]}, "search": "28 relaxations at neighbouring places, 55 NEBs and 45 saddles", "hops": [{"hop": "the proton moves to another O", "saddles_on_the_way": 2, "H_moves_Å": [2.77], "film's_change": {"furthest_move": "O by 0.70 Å", "move_over_0.5_Å": "1 O", "bonds_made": "1 Ga–O"}, "saddle": {"its_unstable_mode_moves_most": "H", "hydrogen": [{"nearest_O_Å": 1.154, "next_O_Å": 1.37, "between_those_O_Å": 2.51, "nearest_O's_metals": "Ga at 1.90 Å (4 O), Ga at 1.94 Å (4 O), In at 2.31 Å (5 O)", "Bader_charge_e": 0.63}], "atoms_within_3.5_Å_of_the_moving_H_xyz": "H 0.00 0.00 0.00; O 0.85 -0.64 0.45; O -0.97 0.92 -0.31; Ga 2.25 0.56 0.00; In -0.19 -0.11 2.44; O -1.82 -0.97 1.58; O 0.82 1.58 1.97; Ga -1.20 0.45 -2.33; O -0.17 -1.17 -2.39; Ga -2.67 -0.13 0.16; Ga 1.47 -2.47 0.35; O 0.54 1.24 -2.65; Ga -1.22 2.80 -0.76; O 2.73 -0.47 -1.52; O 2.16 2.27 -0.53; O -2.64 -0.68 -1.66; Ga 1.60 -1.09 -2.80", "imaginary_wavenumber_cm⁻¹": 828}, "end": {"hydrogen_is": "a hydroxyl", "hydrogen": [{"nearest_O_Å": 1.011, "next_O_Å": 1.73, "between_those_O_Å": 2.7, "nearest_O's_metals": "Ga at 1.91 Å (4 O), Ga at 1.99 Å (5 O), In at 2.29 Å (5 O)", "Bader_charge_e": 0.64}]}, "end_over_the_start_eV": {"r²SCAN": 0.6, "HSE06": 0.67, "DD-PBE0": 0.72, "HISS": 0.85, "HSE06, relaxed": 0.67}, "barrier_eV": {"r²SCAN": 0.98, "HSE06": 1.03, "DD-PBE0": 1.07, "HISS": 1.17, "HSE06, relaxed": 1.03}, "barrier's_range_across_methods": {"eV": 0.19, "percent_of_their_mean": 18}, "zero-point_change_eV": -0.13, "rates": {"100 °C": {"prefactor_THz": 690.0, "log10_of_the_rate_per_second": {"r²SCAN": 1.6, "HSE06": 0.9, "DD-PBE0": 0.4, "HISS": -1.0, "HSE06, relaxed": 0.9}, "range_in_decades": 2.6, "H's_rate_over_D's": 3.4}, "250 °C": {"prefactor_THz": 220.0, "log10_of_the_rate_per_second": {"r²SCAN": 4.9, "HSE06": 4.4, "DD-PBE0": 4.0, "HISS": 3.1, "HSE06, relaxed": 4.4}, "range_in_decades": 1.9, "H's_rate_over_D's": 2.3}, "400 °C": {"prefactor_THz": 130.0, "log10_of_the_rate_per_second": {"r²SCAN": 6.8, "HSE06": 6.4, "DD-PBE0": 6.1, "HISS": 5.4, "HSE06, relaxed": 6.4}, "range_in_decades": 1.4, "H's_rate_over_D's": 1.9}}}, {"hop": "the proton moves to another O", "saddles_on_the_way": 2, "H_moves_Å": [3.04], "film's_change": {"furthest_move": "O by 0.70 Å", "move_over_0.5_Å": "1 O"}, "saddle": {"its_unstable_mode_moves_most": "H", "hydrogen": [{"nearest_O_Å": 0.984, "next_O_Å": 1.85, "between_those_O_Å": 2.68, "nearest_O's_metals": "Ga at 1.94 Å (4 O), Ga at 1.95 Å (4 O)", "Bader_charge_e": 0.6}], "atoms_within_3.5_Å_of_the_moving_H_xyz": "H 0.00 0.00 0.00; O -0.24 -0.35 0.89; O 1.51 0.27 -1.04; Ga 0.70 0.88 2.06; O -0.65 2.21 -0.43; Ga 1.18 1.97 -0.70; In 1.14 -1.65 -1.34; Ga -2.12 -0.70 1.22; O 1.74 2.03 1.09; O -0.74 -2.17 -1.77; O -2.89 0.68 0.32; Ga -2.16 1.56 -1.38; Zn 1.25 -2.06 2.05; O -0.61 1.98 2.70; O 2.05 -2.70 0.31; O 1.52 -0.35 3.04", "imaginary_wavenumber_cm⁻¹": 117}, "end": {"hydrogen_is": "a hydroxyl", "hydrogen": [{"nearest_O_Å": 1.014, "next_O_Å": 1.55, "between_those_O_Å": 2.54, "nearest_O's_metals": "Ga at 1.97 Å (4 O), Ga at 1.98 Å (4 O), In at 2.62 Å (5 O)", "Bader_charge_e": 0.61}]}, "end_over_the_start_eV": {"r²SCAN": 0.96, "HSE06": 0.95, "DD-PBE0": 0.96, "HISS": 1.0, "HSE06, relaxed": 0.94}, "barrier_eV": {"r²SCAN": 1.24, "HSE06": 1.18, "DD-PBE0": 1.16, "HISS": 1.13, "HSE06, relaxed": 1.18}, "barrier's_range_across_methods": {"eV": 0.11, "percent_of_their_mean": 10}, "zero-point_change_eV": 0.02, "other_saddles_that_slow_it": [{"over_r²SCAN's_highest_eV": {"r²SCAN": -0.12, "HSE06": -0.03, "DD-PBE0": 0.01, "HISS": 0.13}, "imaginary_wavenumber_cm⁻¹": 181, "zero-point_change_eV": -0.01, "prefactor_THz": {"100 °C": 21.0, "250 °C": 25.0, "400 °C": 29.0}}], "rates": {"100 °C": {"prefactor_THz": 11.0, "log10_of_the_rate_per_second": {"r²SCAN": -3.7, "HSE06": -3.0, "DD-PBE0": -2.9, "HISS": -3.6, "HSE06, relaxed": -3.0}, "range_in_decades": 0.8, "H's_rate_over_D's": 0.9}, "250 °C": {"prefactor_THz": 15.0, "log10_of_the_rate_per_second": {"r²SCAN": 1.2, "HSE06": 1.7, "DD-PBE0": 1.7, "HISS": 1.3, "HSE06, relaxed": 1.7}, "range_in_decades": 0.5, "H's_rate_over_D's": 0.9}, "400 °C": {"prefactor_THz": 18.0, "log10_of_the_rate_per_second": {"r²SCAN": 3.9, "HSE06": 4.3, "DD-PBE0": 4.3, "HISS": 4.0, "HSE06, relaxed": 4.3}, "range_in_decades": 0.4, "H's_rate_over_D's": 0.9}}, "notes": ["Its rates, and H's over D's (in r²SCAN), count the other saddle given too, while the barrier and the prefactor beside them are those of r²SCAN's highest alone. A height over it is from single points at both saddles, as the search left them, with spin tested only at a narrow gap. Relaxed HSE06 takes HSE06's."]}, {"hop": "the proton moves to another O", "saddles_on_the_way": 2, "H_moves_Å": [3.54], "film's_change": {"furthest_move": "Ga by 0.72 Å", "move_over_0.5_Å": "2 Ga and 1 O", "bonds_broken": "1 Ga–O", "bonds_made": "2 Ga–O"}, "saddle": {"its_unstable_mode_moves_most": "H", "hydrogen": [{"nearest_O_Å": 1.106, "next_O_Å": 1.38, "between_those_O_Å": 2.43, "nearest_O's_metals": "Ga at 1.87 Å (4 O), Ga at 1.91 Å (5 O)", "Bader_charge_e": 0.61}], "atoms_within_3.5_Å_of_the_moving_H_xyz": "H 0.00 0.00 0.00; O 0.44 0.08 -1.01; O -0.99 0.17 0.95; Ga -1.18 -0.65 -1.69; Ga -1.25 1.83 0.10; Ga 1.49 1.62 -1.12; Ga 2.32 -0.54 1.02; O 1.19 -1.92 1.47; O -2.06 1.09 -1.39; O 2.42 1.17 0.39; O 0.20 2.85 -0.58; O -0.11 -2.24 -1.87; Ga -2.51 -1.11 1.07; O -2.46 -1.69 -0.77; O 1.19 0.40 2.84; O 2.82 -1.50 -0.66; In 0.01 -1.25 3.11; Ga 1.71 -2.27 -1.85", "imaginary_wavenumber_cm⁻¹": 376}, "end": {"hydrogen_is": "a hydroxyl", "hydrogen": [{"nearest_O_Å": 1.014, "next_O_Å": 1.59, "between_those_O_Å": 2.6, "nearest_O's_metals": "Ga at 1.88 Å (4 O), Ga at 2.04 Å (6 O), Ga at 2.10 Å (5 O)", "Bader_charge_e": 0.63}]}, "end_over_the_start_eV": {"r²SCAN": 0.55, "HSE06": 0.6, "DD-PBE0": 0.63, "HISS": 0.72, "HSE06, relaxed": 0.6}, "barrier_eV": {"r²SCAN": 1.34, "HSE06": 1.42, "DD-PBE0": 1.49, "HISS": 1.63, "HSE06, relaxed": 1.41}, "barrier's_range_across_methods": {"eV": 0.29, "percent_of_their_mean": 20}, "zero-point_change_eV": -0.12, "rates": {"100 °C": {"prefactor_THz": 1900.0, "log10_of_the_rate_per_second": {"r²SCAN": -2.8, "HSE06": -4.0, "DD-PBE0": -4.8, "HISS": -6.7, "HSE06, relaxed": -3.8}, "range_in_decades": 3.9, "H's_rate_over_D's": 2.1}, "250 °C": {"prefactor_THz": 850.0, "log10_of_the_rate_per_second": {"r²SCAN": 2.1, "HSE06": 1.2, "DD-PBE0": 0.6, "HISS": -0.7, "HSE06, relaxed": 1.3}, "range_in_decades": 2.8, "H's_rate_over_D's": 1.7}, "400 °C": {"prefactor_THz": 570.0, "log10_of_the_rate_per_second": {"r²SCAN": 4.8, "HSE06": 4.1, "DD-PBE0": 3.6, "HISS": 2.6, "HSE06, relaxed": 4.2}, "range_in_decades": 2.2, "H's_rate_over_D's": 1.5}}}], "notes": ["It also shifts to and from a neighbouring place, over less than 0.2 eV and with too low a barrier back to count as a hop."]}, {"charge": "−1", "start": {"hydrogen_is": "H on metal", "hydrogen": [{"nearest_O_Å": 2.398, "its_metals": "Ga at 1.56 Å (3 O)", "Bader_charge_e": -0.41}]}, "search": "22 relaxations at neighbouring places, 14 NEBs and 18 saddles", "ionising": "It can give electrons to the conduction band, as it becomes a hydroxyl. In r²SCAN the lowest such way found has its top 0.99 eV over the start. That is only an upper bound, and has no rate, since the band lies well over its true edge at this k-point.", "hops": [{"hop": "H moves among the metals", "saddles_on_the_way": 1, "H_moves_Å": [1.56], "film's_change": {"furthest_move": "O by 1.07 Å", "move_over_0.5_Å": "1 O", "bonds_broken": "1 Ga–O", "bonds_made": "1 Ga–O"}, "saddle": {"its_unstable_mode_moves_most": "O", "hydrogen": [{"nearest_O_Å": 2.384, "its_metals": "Ga at 1.62 Å (4 O), Ga at 1.76 Å (4 O)", "Bader_charge_e": -0.45}], "moving_O's_metals": "Zn at 1.89 Å (4 O), Ga at 1.97 Å (5 O), Ga at 2.22 Å (5 O), Ga at 2.29 Å (4 O)", "atoms_within_3.5_Å_of_the_moving_O_xyz": "O 0.00 0.00 0.00; Zn -0.46 0.48 1.77; Ga -1.50 -1.05 -0.73; Ga -0.13 1.50 -1.63; Ga 2.10 -0.88 -0.28; H 1.37 -1.00 -1.72; O -0.82 -0.10 -2.38; O -1.99 -1.89 1.06; O 2.43 -0.72 1.61; O -3.02 0.00 -0.31; O 1.25 2.67 -1.08; O -0.48 2.44 2.13; O 3.17 0.53 -0.79; O -1.73 2.45 -1.47; O 0.16 -0.68 3.32; O 2.32 2.04 1.47; O 0.63 -3.07 1.38; Ga 0.50 -1.08 -3.25; Ga 1.40 -1.86 2.60", "imaginary_wavenumber_cm⁻¹": 109}, "end": {"hydrogen_is": "H on metal", "hydrogen": [{"nearest_O_Å": 2.38, "its_metals": "Ga at 1.64 Å (4 O), Ga at 1.71 Å (4 O)", "Bader_charge_e": -0.47}]}, "end_over_the_start_eV": {"r²SCAN": 0.2, "HSE06": 0.21, "DD-PBE0": 0.22, "HISS": 0.25, "HSE06, relaxed": 0.21}, "barrier_eV": {"r²SCAN": 0.35, "HSE06": 0.41, "DD-PBE0": 0.45, "HISS": 0.54, "HSE06, relaxed": 0.41}, "barrier's_range_across_methods": {"eV": 0.19, "percent_of_their_mean": 44}, "zero-point_change_eV": -0.03, "rates": {"100 °C": {"prefactor_THz": 15.0, "log10_of_the_rate_per_second": {"r²SCAN": 8.4, "HSE06": 7.6, "DD-PBE0": 7.1, "HISS": 5.8, "HSE06, relaxed": 7.6}, "range_in_decades": 2.6, "H's_rate_over_D's": 1.0}, "250 °C": {"prefactor_THz": 13.0, "log10_of_the_rate_per_second": {"r²SCAN": 9.7, "HSE06": 9.2, "DD-PBE0": 8.8, "HISS": 7.9, "HSE06, relaxed": 9.1}, "range_in_decades": 1.9, "H's_rate_over_D's": 1.0}, "400 °C": {"prefactor_THz": 13.0, "log10_of_the_rate_per_second": {"r²SCAN": 10.5, "HSE06": 10.0, "DD-PBE0": 9.7, "HISS": 9.0, "HSE06, relaxed": 10.0}, "range_in_decades": 1.4, "H's_rate_over_D's": 1.0}}}, {"hop": "from H on metal to a hydroxyl", "saddles_on_the_way": 1, "H_moves_Å": [3.48], "film's_change": {"furthest_move": "O by 0.79 Å", "move_over_0.5_Å": "1 O and 1 Ga", "bonds_broken": "1 Ga–O", "bonds_made": "1 Ga–O"}, "saddle": {"its_unstable_mode_moves_most": "H", "hydrogen": [{"nearest_O_Å": 1.479, "its_metals": "Ga at 1.61 Å (3 O), In at 2.28 Å (5 O)", "Bader_charge_e": -0.07}], "atoms_within_3.5_Å_of_the_moving_H_xyz": "H 0.00 0.00 0.00; O 1.11 -0.95 0.23; Ga -0.55 1.36 0.67; In -0.50 -2.18 0.45; O 0.61 2.59 -0.10; Ga 1.73 -1.54 -1.50; O -1.61 -0.89 -2.13; O 0.09 1.33 2.49; O 1.77 0.19 -2.23; Zn 1.96 1.75 -1.11; O -1.60 -1.18 2.24; O 0.44 -2.91 -1.35; O -2.33 2.12 0.85; Ga -1.83 0.90 -2.60", "imaginary_wavenumber_cm⁻¹": 979}, "end": {"hydrogen_is": "a hydroxyl", "hydrogen": [{"nearest_O_Å": 0.962, "next_O_Å": 2.47, "between_those_O_Å": 3.16, "nearest_O's_metals": "Ga at 2.04 Å (5 O), In at 2.19 Å (5 O)", "Bader_charge_e": 0.55}], "trapped_electrons": {"of_the_highest_filled_level": "Ga with 3 O has 29% (and gains 0.84 e), In with 5 O has 11% (and gains 0.27 e)", "closest_of_those_metals": "Ga–In at 2.75 Å, against 3.26 in the perfect film"}}, "end_over_the_start_eV": {"r²SCAN": 0.15, "HSE06": 0.16, "DD-PBE0": 0.22, "HISS": 0.39, "HSE06, relaxed": 0.14}, "barrier_eV": {"r²SCAN": 1.39, "HSE06": 1.53, "DD-PBE0": 1.61, "HISS": 1.8, "HSE06, relaxed": 1.53}, "barrier's_range_across_methods": {"eV": 0.41, "percent_of_their_mean": 26}, "zero-point_change_eV": -0.08, "rates": {"100 °C": {"prefactor_THz": 300.0, "log10_of_the_rate_per_second": {"HSE06": -6.2, "DD-PBE0": -7.3, "HISS": -9.8, "HSE06, relaxed": -6.2}, "range_in_decades": 3.6, "H's_rate_over_D's": 2.5}, "250 °C": {"prefactor_THz": 140.0, "log10_of_the_rate_per_second": {"HSE06": -0.6, "DD-PBE0": -1.4, "HISS": -3.2, "HSE06, relaxed": -0.6}, "range_in_decades": 2.6, "H's_rate_over_D's": 1.9}, "400 °C": {"prefactor_THz": 100.0, "log10_of_the_rate_per_second": {"HSE06": 2.5, "DD-PBE0": 2.0, "HISS": 0.5, "HSE06, relaxed": 2.6}, "range_in_decades": 2.0, "H's_rate_over_D's": 1.7}}, "notes": ["At the saddle, in r²SCAN, the highest filled level lies over the conduction edge or within 0.3 eV of it, so in a larger cell the band may take its electrons."]}]}], "note_on_the_runs": "A run of rough relaxations has up to four, with the time of all and the steps of the longest.", "run_times": ["rough r²SCAN relaxations of a search, in our DFT code, 11 runs (175 atoms): 97 to 417 s each on 8 vCPUs (AMD EPYC).", "rough r²SCAN bands, with their saddles and descents, in our DFT code, 59 runs (175 atoms): 112 to 6,082 s each on 8 vCPUs (AMD EPYC, Intel Xeon).", "rough r²SCAN relaxations of a search, in our DFT code, 3 runs (175 atoms): 347 to 413 s each on 4 vCPUs (AMD EPYC).", "rough r²SCAN bands, with their saddles and descents, in our DFT code, 10 runs (175 atoms): 422 to 2,372 s each on 4 vCPUs (AMD EPYC, Intel Xeon).", "r²SCAN saddle search and single point, in our DFT code, 6 runs (175 atoms): 330 to 2,798 s each on 8 vCPUs (Intel Xeon).", "single points in HSE06, DD-PBE0, HISS, with the search for lower states, in our DFT code, 10 runs (175 atoms): 40 to 131 s each on one H100.", "HSE06 saddle search and single point, in our DFT code, 5 runs (175 atoms): 27 to 36 s each on one H100.", "r²SCAN relaxation and single point, in our DFT code, 5 runs (175 atoms): 163 to 2,231 s each on 8 vCPUs (AMD EPYC, Intel Xeon).", "HSE06 relaxation and single point, in our DFT code, 5 runs (175 atoms): 22 to 29 s each on one H100.", "the whole cell's rough r²SCAN force constants, by finite differences, in our DFT code, 8 runs (175 atoms): 190 to 246 s each on one H100.", "single points in r²SCAN, HSE06, DD-PBE0, HISS, with the search for lower states, in our DFT code, 2 runs (175 atoms): 49 to 50 s each on one H100."]}